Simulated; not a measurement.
{"property": "hyperfine couplings of a paramagnetic defect, as ESR and ENDOR would see them", "host": "wurtzite ZnO", "formula": "ZnO", "defect": "N on a site of O next to a vacancy of Zn", "symbol": "N_O–v_Zn", "charge": -2, "spin_S": "1/2", "method": "Every coupling is calculated by DFT, and not measured, in the plane-wave PAW program VASP 6.6.1 (a patched build), with the tensors as in Szász, Hornos, Marsman and Gali (Phys. Rev. B 88, 075202). Each is under its method's name: the screened hybrid HSE06; DD-PBE0, an unscreened hybrid with a share of 1/ε∞ = 0.229 of exact exchange (with ε∞ from r²SCAN in our DFT code); the meta-GGA r²SCAN; or the GGA PBEsol. With less exact exchange a trapped carrier tends to spread further. The cell has 140 sites, on r²SCAN's lattice from our DFT code, with the Γ point alone, a cutoff of 400 eV and the PAW files N, O and Zn_GW. The starting structure and the spin came from an earlier search over sites, shapes and spins, in r²SCAN and HSE06 in our DFT code. HSE06 relaxed it at that spin, aiming at forces under 0.05 eV/Å. Each method was then made self-consistent at that one structure and spin, from HSE06's orbitals. To show the one k-point's error, which is probably smaller in the hybrids, PBEsol was also run on a 2×2×2 Monkhorst–Pack mesh. The contact term includes VASP's perturbative term for the core's polarisation at N and O, which VASP finds with a GGA's potential in every method. It leaves out the frozen core's polarisation at Zn. The calculation is scalar-relativistic, with no spin–orbit coupling, and so has no g shift and no orbital term. It has no vibrations either. Nuclear spins, moments and abundances are from EasySpin's table, after Stone (IAEA INDC(NDS)-0658 and 0650). For Zn the quadrupole moment is from Stone's later table (INDC(NDS)-0833).", "lab_check": "For nuclei other than transition-metal guests' own, the method passed its check against 73 measured couplings of 45 centres: HSE06's median error in a coupling's size was 7%, with 65 within 30%. DD-PBE0's was 7%, r²SCAN's 10% and PBEsol's 19%. HSE06's median error in 16 measured quadrupole couplings' sizes was 8%, and 58 of 71 centres had the point group of their source's model. Signs weren't checked, and many of the measured values were read from abstracts or from others' tables. Another 8 measured centres have no finished calculation.", "known_error": "In tests in HSE06 on a few centres, the largest coupling of the atom with the most spin changed by up to 7% in a cell twice as large (5 centres, in SiC, AlN, Si₃N₄ and HfO₂), by up to 3% with a higher cutoff and finer grids (9 centres), and by under 1% when relaxed further (10). In the first two of those tests, weaker couplings changed by up to 11% and 6%. All of those were at the Γ point. For five more centres in smaller cells of InGaZnO₄, In₂O₃ and ZnO, three of them at a mean-value point, the higher cutoff and finer grids changed none by over 4%. In narrower gaps the spin reaches further, and the errors are larger: for Se⁺ in Si, in PBEsol, 512 sites on a mesh changed the nearest Si's coupling by about 20%, and a weaker one by over a factor of two. Each PAW file was tested on a few small radicals or free ions, against all-electron X2C in PySCF in the same functional, with the coupling's operator by our own code. Each isotope below has VASP's error in a for the worst test with s-like spin, and for the worst with pure p or d spin, whose a comes from polarisation alone, where there was such a test. Those errors are percentages of the all-electron HSE06 value, and a positive one lies on the side away from zero. With p or d spin, much of r²SCAN's and PBEsol's difference from HSE06 in a is this error in the core's treatment, so b and the atoms' spins compare the functionals more fairly. The field gradients weren't tested in that way. Quadrupole couplings of B, Zn, Ga, Ge and In may be somewhat off. Searching 61 defects again, with three times the random moves, found a lower state at 7 of their 183 stable charges (4%).", "definitions": "Couplings are for H = S·A·I, with the state's whole spin S, and include the sign of the isotope's magnetic moment. The isotropic part a is the contact term. The axial part b is half of the dipolar principal value of largest size, so an axial tensor has a + 2b along its axis and a − b across it. At g = 2, 28.0 MHz splits a line by 1 mT. Vzz is the electric field gradient's principal value of largest size, and η is |Vxx − Vyy|/|Vzz|. In the methods other than HSE06, b and Vzz are from the principal values whose axes lie nearest to HSE06's. An atom's spin is the net spin, in electrons, of all the space that is nearer to it than to any other atom, so a vacancy's is shared among its neighbours. The parts by angular momentum are those within its PAW sphere, which misses much of a diffuse orbital and can take in some of a neighbour's. Places are in Å from the defect's middle. They and the axes are in the Cartesian frame of the primitive cell below. A small v is a vacancy.", "structure_in_HSE06": {"in_words": "One N lies on a 4-fold site of O, with 3 Zn at 1.90 to 1.91 Å. A 4-fold site of Zn is empty, 2.21 Å from the N.", "atoms_as_element_x_y_z_spin": ["N 0.00 1.05 -0.34 0.90", "Zn -1.63 1.70 0.38 0.01", "Zn 1.64 1.70 0.38 0.01", "Zn 0.00 0.74 -2.22 0.01", "O 1.78 -2.08 -0.34 0.00", "O -1.78 -2.08 -0.34 0.00", "O 0.00 -1.03 2.64 0.00"]}, "spin_on_all_atoms_by_element": {"HSE06": {"N": 0.9, "O": 0.06, "Zn": 0.04}, "DD-PBE0": {"N": 0.9, "O": 0.06, "Zn": 0.04}, "r²SCAN": {"N": 0.88, "O": 0.07, "Zn": 0.05}, "PBEsol": {"N": 0.82, "O": 0.1, "Zn": 0.08}, "PBEsol on the mesh": {"N": 0.82, "O": 0.1, "Zn": 0.08}}, "isotopes": {"¹⁴N": {"I": "1", "γ/2π_MHz/T": 3.078, "Q_barn": 0.02044, "natural_abundance_percent": 99.632, "tests_on_radicals": {"with s-like spin": {"all_electron_a_in_HSE06_MHz": 127, "VASP's_error_percent": {"HSE06": 2, "r²SCAN": 13, "PBEsol": 5}}, "with pure p spin": {"all_electron_a_in_HSE06_MHz": 26.2, "VASP's_error_percent": {"HSE06": 6, "r²SCAN": 67, "PBEsol": 22}}, "VASP's_error_in_b_in_HSE06_percent": 3}}, "⁶⁷Zn": {"I": "5/2", "γ/2π_MHz/T": 2.669, "Q_barn": 0.122, "natural_abundance_percent": 4.1, "tests_on_radicals": {"with s-like spin": {"all_electron_a_in_HSE06_MHz": 577, "VASP's_error_percent": {"HSE06": -2, "r²SCAN": -1, "PBEsol": 0}}, "VASP's_error_in_b_in_HSE06_percent": 3}}, "¹⁷O": {"I": "5/2", "γ/2π_MHz/T": -5.774, "Q_barn": -0.0256, "natural_abundance_percent": 0.038, "tests_on_radicals": {"with s-like spin": {"all_electron_a_in_HSE06_MHz": -275, "VASP's_error_percent": {"HSE06": 3, "r²SCAN": 15, "PBEsol": 6}}, "with pure p spin": {"all_electron_a_in_HSE06_MHz": -58.8, "VASP's_error_percent": {"HSE06": 5, "r²SCAN": 69, "PBEsol": 19}}, "VASP's_error_in_b_in_HSE06_percent": 2}}}, "about_the_shells": "No symmetry was imposed on the runs. The approximate point group has those of the crystal's operations that keep the nearby atoms within 0.07 Å (0.2 Å in a flexible network, if its bonds match), and the main spins and their couplings within 15%, in HSE06 or on a mesh if one was run. Spins and tensors are averaged over it, since the supercell and its k-point often have less symmetry than the defect. Where they split like nuclei by more than that, the group found is too low. A shell is the nuclei of one element that lie about as far from the defect's middle and whose principal values match within about 5% of the largest, by symmetry or by chance. Its values are their mean, and its place, neighbours and axis are those of one of them. Only the defect's own atoms, those with the most spin and the most strongly coupled are given, and none that lies nearly as close to the defect's image in the next cell. The values are for one frozen structure, whose spin can be gathered on fewer atoms than ESR finds. A real centre that hops or tunnels between like distortions shows their average, and one on another of the host's sites may differ.", "approximate_point_group": "Cs", "shells": [{"nucleus": "¹⁴N", "count": 1, "role": "the defect's own and the one with the most spin in HSE06", "place_Å": "0.00 1.05 -0.34", "neighbours": "3 Zn at 1.90 to 1.91 Å", "spin_on_each_atom": {"HSE06": 0.901, "DD-PBE0": 0.897, "r²SCAN": 0.88, "PBEsol": 0.82, "PBEsol on the mesh": 0.823}, "spin_in_its_sphere_in_HSE06": {"s": 0.024, "p": 0.557}, "isotropic_a_MHz": {"HSE06": 35.6, "DD-PBE0": 34.9, "r²SCAN": 64.7, "PBEsol": 28.0, "PBEsol on the mesh": 27.3}, "core's_part_of_a_in_HSE06_MHz": -40.4, "axial_b_MHz": {"HSE06": 39.2, "DD-PBE0": 39.1, "r²SCAN": 38.8, "PBEsol": 35.6, "PBEsol on the mesh": 35.6}, "principal_values_in_HSE06_MHz": [114, -3.67, -3.49], "axis_of_b_in_HSE06": "0.00 0.94 -0.33", "quadrupole_coupling_eQVzz/h_MHz": {"HSE06": 4.95, "DD-PBE0": 4.93, "r²SCAN": 4.69, "PBEsol": 4.32, "PBEsol on the mesh": 4.28}, "η_in_HSE06": 0.02}, {"nucleus": "⁶⁷Zn", "count": 1, "place_Å": "0.00 0.74 -2.22", "from_the_nearest_atom_with_the_most_spin_Å": 1.91, "neighbours": "1 N at 1.91 Å and 3 O at 1.96 to 2.03 Å", "spin_on_each_atom": {"HSE06": 0.014, "DD-PBE0": 0.015, "r²SCAN": 0.017, "PBEsol": 0.025, "PBEsol on the mesh": 0.025}, "spin_in_its_sphere_in_HSE06": {"s": -0.007, "p": -0.004, "d": 0.021}, "isotropic_a_MHz": {"HSE06": -31.1, "DD-PBE0": -30.7, "r²SCAN": -34.9, "PBEsol": -29.3, "PBEsol on the mesh": -29.4}, "axial_b_MHz": {"HSE06": 2.75, "DD-PBE0": 2.8, "r²SCAN": 3.24, "PBEsol": 3.73, "PBEsol on the mesh": 3.74}, "principal_values_in_HSE06_MHz": [-35.6, -32.1, -25.6], "axis_of_b_in_HSE06": "0.00 0.82 0.57", "quadrupole_coupling_eQVzz/h_MHz": {"HSE06": -19.5, "DD-PBE0": -19.4, "r²SCAN": -18.2, "PBEsol": -17.0, "PBEsol on the mesh": -16.8}, "η_in_HSE06": 0.1}, {"nucleus": "⁶⁷Zn", "count": 2, "place_Å": "-1.63 1.70 0.38", "from_the_nearest_atom_with_the_most_spin_Å": 1.9, "neighbours": "1 N at 1.90 Å and 3 O at 1.98 to 2.03 Å", "spin_on_each_atom": {"HSE06": 0.013, "DD-PBE0": 0.013, "r²SCAN": 0.015, "PBEsol": 0.022, "PBEsol on the mesh": 0.022}, "spin_in_its_sphere_in_HSE06": {"s": -0.007, "p": -0.003, "d": 0.018}, "isotropic_a_MHz": {"HSE06": -30.2, "DD-PBE0": -29.8, "r²SCAN": -34.1, "PBEsol": -29.0, "PBEsol on the mesh": -29.2}, "axial_b_MHz": {"HSE06": -2.3, "DD-PBE0": -2.36, "r²SCAN": -2.7, "PBEsol": -3.24, "PBEsol on the mesh": -3.27}, "principal_values_in_HSE06_MHz": [-34.8, -29.2, -26.6], "axis_of_b_in_HSE06": "0.48 0.29 0.83", "quadrupole_coupling_eQVzz/h_MHz": {"HSE06": -19.0, "DD-PBE0": -19.0, "r²SCAN": -18.0, "PBEsol": -17.1, "PBEsol on the mesh": -16.8}, "η_in_HSE06": 0.66}, {"nucleus": "¹⁷O", "count": 2, "place_Å": "1.65 3.63 -0.25", "from_the_nearest_atom_with_the_most_spin_Å": 3.06, "neighbours": "4 Zn at 1.95 to 2.03 Å", "spin_on_each_atom": {"HSE06": 0.018, "DD-PBE0": 0.018, "r²SCAN": 0.021, "PBEsol": 0.026, "PBEsol on the mesh": 0.025}, "spin_in_its_sphere_in_HSE06": {"s": 0.002, "p": 0.015}, "isotropic_a_MHz": {"HSE06": -12.4, "DD-PBE0": -12.4, "r²SCAN": -13.3, "PBEsol": -13.4, "PBEsol on the mesh": -12.7}, "core's_part_of_a_in_HSE06_MHz": 2.31, "axial_b_MHz": {"HSE06": -3.21, "DD-PBE0": -3.26, "r²SCAN": -3.68, "PBEsol": -4.27, "PBEsol on the mesh": -4.23}, "principal_values_in_HSE06_MHz": [-18.8, -9.24, -9.14], "axis_of_b_in_HSE06": "0.49 0.87 0.01", "quadrupole_coupling_eQVzz/h_MHz": {"HSE06": 0.6, "DD-PBE0": 0.59, "r²SCAN": 0.56, "PBEsol": 0.45, "PBEsol on the mesh": 0.46}, "η_in_HSE06": 0.32}, {"nucleus": "¹⁷O", "count": 2, "place_Å": "-1.62 1.74 -2.92", "from_the_nearest_atom_with_the_most_spin_Å": 3.12, "neighbours": "4 Zn at 1.95 to 2.03 Å", "spin_on_each_atom": {"HSE06": 0.005, "DD-PBE0": 0.005, "r²SCAN": 0.006, "PBEsol": 0.008, "PBEsol on the mesh": 0.009}, "spin_in_its_sphere_in_HSE06": {"p": 0.005}, "isotropic_a_MHz": {"HSE06": -2.06, "DD-PBE0": -2.09, "r²SCAN": -2.17, "PBEsol": -2.26, "PBEsol on the mesh": -1.72}, "core's_part_of_a_in_HSE06_MHz": 0.8, "axial_b_MHz": {"HSE06": -1.37, "DD-PBE0": -1.39, "r²SCAN": -1.58, "PBEsol": -1.8, "PBEsol on the mesh": -1.92}, "principal_values_in_HSE06_MHz": [-4.81, -0.78, -0.6], "axis_of_b_in_HSE06": "0.74 0.03 0.67", "quadrupole_coupling_eQVzz/h_MHz": {"HSE06": 0.69, "DD-PBE0": 0.69, "r²SCAN": 0.66, "PBEsol": 0.63, "PBEsol on the mesh": 0.59}, "η_in_HSE06": 0.35}, {"nucleus": "¹⁷O", "count": 2, "place_Å": "1.78 -2.08 -0.34", "from_the_nearest_atom_with_the_most_spin_Å": 3.6, "neighbours": "3 Zn at 1.88 to 1.89 Å", "spin_on_each_atom": {"HSE06": 0.004, "DD-PBE0": 0.004, "r²SCAN": 0.006, "PBEsol": 0.009, "PBEsol on the mesh": 0.006}, "spin_in_its_sphere_in_HSE06": {"p": 0.003}, "isotropic_a_MHz": {"HSE06": -1.44, "DD-PBE0": -1.39, "r²SCAN": -1.77, "PBEsol": -1.25, "PBEsol on the mesh": -1.74}, "core's_part_of_a_in_HSE06_MHz": 0.5, "axial_b_MHz": {"HSE06": -0.8, "DD-PBE0": -0.82, "r²SCAN": -1.08, "PBEsol": -1.46, "PBEsol on the mesh": -1.09}, "principal_values_in_HSE06_MHz": [-3.04, -0.64, -0.63], "axis_of_b_in_HSE06": "-0.59 0.80 0.09", "quadrupole_coupling_eQVzz/h_MHz": {"HSE06": 4.34, "DD-PBE0": 4.35, "r²SCAN": 4.16, "PBEsol": 4.22, "PBEsol on the mesh": 4.32}, "η_in_HSE06": 0.0}, {"nucleus": "¹⁷O", "count": 1, "place_Å": "0.00 -1.03 2.64", "from_the_nearest_atom_with_the_most_spin_Å": 3.64, "neighbours": "3 Zn at 1.88 Å", "spin_on_each_atom": {"HSE06": 0.004, "DD-PBE0": 0.004, "r²SCAN": 0.005, "PBEsol": 0.007, "PBEsol on the mesh": 0.006}, "spin_in_its_sphere_in_HSE06": {"p": 0.003}, "isotropic_a_MHz": {"HSE06": -1.24, "DD-PBE0": -1.18, "r²SCAN": -1.46, "PBEsol": -0.95, "PBEsol on the mesh": -1.19}, "core's_part_of_a_in_HSE06_MHz": 0.53, "axial_b_MHz": {"HSE06": -0.83, "DD-PBE0": -0.84, "r²SCAN": -1.08, "PBEsol": -1.32, "PBEsol on the mesh": -1.08}, "principal_values_in_HSE06_MHz": [-2.89, -0.41, -0.41], "axis_of_b_in_HSE06": "0.00 -0.51 0.86", "quadrupole_coupling_eQVzz/h_MHz": {"HSE06": 4.38, "DD-PBE0": 4.39, "r²SCAN": 4.23, "PBEsol": 4.3, "PBEsol on the mesh": 4.4}, "η_in_HSE06": 0.03}, {"nucleus": "¹⁷O", "count": 2, "place_Å": "-1.66 1.78 2.37", "from_the_nearest_atom_with_the_most_spin_Å": 3.26, "neighbours": "4 Zn at 1.95 to 1.99 Å", "spin_on_each_atom": {"HSE06": -0.002, "DD-PBE0": -0.002, "r²SCAN": -0.002, "PBEsol": -0.002, "PBEsol on the mesh": -0.001}, "spin_in_its_sphere_in_HSE06": {"p": -0.001}, "isotropic_a_MHz": {"HSE06": 2.42, "DD-PBE0": 2.4, "r²SCAN": 2.64, "PBEsol": 2.72, "PBEsol on the mesh": 2.65}, "core's_part_of_a_in_HSE06_MHz": -0.13, "axial_b_MHz": {"HSE06": -0.16, "DD-PBE0": -0.16, "r²SCAN": -0.17, "PBEsol": -0.17, "PBEsol on the mesh": -0.22}, "principal_values_in_HSE06_MHz": [2.62, 2.53, 2.11], "axis_of_b_in_HSE06": "-0.03 0.87 0.50", "quadrupole_coupling_eQVzz/h_MHz": {"HSE06": 0.51, "DD-PBE0": 0.51, "r²SCAN": 0.52, "PBEsol": 0.52, "PBEsol on the mesh": 0.53}, "η_in_HSE06": 0.89}], "agreement_between_methods": {"about": "Each is against HSE06. The overlap is 1 − Σ|s − s′|/Σ(|s| + |s′|) over all atoms, and is 1 where their spins are the same. The counts and the mean are over the shells above that have a principal value of 5 MHz or more in HSE06, and the mean is of the changes' sizes, in the principal value whose axis lies nearest to that of HSE06's largest. DD-PBE0 has nearly HSE06's share of exact exchange in this host, so their agreement is little test.", "DD-PBE0": {"overlap_of_the_atoms'_spins": 1.0, "shells_with_the_same_sign_of_a": "4 of 4", "same_strongest_shell": true, "mean_change_in_the_largest_principal_value_percent": 1}, "r²SCAN": {"overlap_of_the_atoms'_spins": 0.98, "shells_with_the_same_sign_of_a": "4 of 4", "same_strongest_shell": true, "mean_change_in_the_largest_principal_value_percent": 15}, "PBEsol": {"overlap_of_the_atoms'_spins": 0.92, "shells_with_the_same_sign_of_a": "4 of 4", "same_strongest_shell": true, "mean_change_in_the_largest_principal_value_percent": 8}}, "host_crystal": {"space_group": "P6_3mc", "primitive_cell_Å": ["3.2354 0.0000 0.0000", "-1.6177 2.8020 0.0000", "0.0000 0.0000 5.2115"], "supercell_matrix": [[2, 4, -1], [1, -3, -1], [-4, -3, -1]], "nearest_image_Å": 12.4}, "run_times": ["a rough start in PBEsol or PBEsol+U, an HSE06 relaxation, and the couplings in HSE06 and then in the three other methods, and in PBEsol on a mesh, in VASP (139 atoms): 5,050 s on 32 vCPUs (AMD EPYC)."]}